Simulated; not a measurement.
{"formula": "CaIn2P2", "space_group": "P6_3/mmc", "property": "point defect", "of": {"defect": "S on P's site"}, "method": {"name": "r²SCAN supercell at one k-point, searched from several starting structures in PBEsol, corrected for its size, and set against HSE06's band edges", "program": "VASP 6.6.1, with our DFT code for the band edges and the permittivity, and pydefect 0.10.1 for the correction", "known_error": "Twenty donors' levels were 0.15 eV from measured ones on average, but the seven deeper than 0.1 eV were 0.4 off and the worst 1.4; formation energies were 0.5 eV off for Schottky and Frenkel pairs, nearly all in halides, and a like calculation of neutral oxygen vacancies was 0.8 eV off."}, "notes": ["Charges from +1 to −1 were calculated, in a supercell of 70 atoms whose images lie 10.7 Å apart. There, at one mean-value k-point, away from Γ, VASP relaxed twelve defect structures with PBEsol, and then, with r²SCAN, the best at each charge that the defect held. A relaxation stops, often at its first step in the second functional, once it is predicted to gain under 4 meV more in the first or 8 meV in the second, and that gain is counted. One that runs out of steps may have up to 50 meV left. The size correction (after Kumagai and Oba) uses a static permittivity of 15.9 to 19.5 by axis.", "Only the nearest neighbours are listed, so longer bonds may be left out."], "caution": "Some of these results are doubtful; see the notes after them.", "structure": {"cell": {"a": 4.048, "c": 17.479}, "sites": [["Ca", "2a", 0, 0, 0], ["In", "4f", "1/3", "2/3", 0.1701], ["P", "4f", "1/3", "2/3", 0.6027]], "relaxed_in": "r²SCAN", "starting_structure": "a measured one from the Crystallography Open Database"}, "values": {"host_band_gap_eV": 1.12, "stable_charges": null, "transition_levels": [{"charges": "+1/0", "above_valence_band_eV": null, "below_conduction_band_eV": null}, {"charges": "0/-1", "above_valence_band_eV": null, "below_conduction_band_eV": null}], "formation_energy_with_fermi_level_at_valence_band_top_eV": {"+1": 0.89, "0": null, "-1": 2.87}, "formation_energy_with_fermi_level_in_mid_gap_eV": null, "growth_for_these_energies": {"favours_the_defect": "most", "chemical_potentials_from_elements_at_0_K_eV": {"S": -2.54, "P": -0.76}, "in_equilibrium_with": ["elemental In", "solid InP from the Materials Project", "solid CaS from the Materials Project"]}, "unpaired_electrons": {"+1": 0, "0": 1, "-1": 0}}, "ground_state": {"method": "r²SCAN", "program": "our DFT code", "energy_above_hull_meV_per_atom": 0, "magnetic_order": "none"}, "notes_on_the_results": {"notes": ["Aligned by the mean electrostatic potential, HSE06's valence-band top lies 0.17 eV below r²SCAN's, and its conduction-band bottom 0.10 eV above r²SCAN's, whose gap is 0.84 eV with the supercell's settings. Unless it is said below, a deep level stays put while those edges move, so its depth changes by that edge's shift.", "At a charge of +1, it has 3 In at 2.73 Å and 3 Ca at 2.98 Å, where P had 3 In at 2.62 Å and 3 Ca at 2.95 Å. At a charge of −1, it has 2 In at 2.64 Å and 3 Ca at 2.81 to 2.89 Å, where P had 3 In at 2.62 Å and 3 Ca at 2.95 Å (of which 1 In is now 4.18 Å away), and one In atom has moved 1.5 Å away from the defect's site. At a charge of 0 the defect has the localised electron. 31% of its orbital is on one In, with 12% on another In and 11% on one S nearby. The first In's 2 bonds to P, of 2.59 Å, lengthen by between 0.01 and 0.07 Å, its bond to S, of 2.73 Å, lengthens by 0.24 Å, and its bond to In, of 2.80 Å, hardly changes.", "These further numbers aren't settled. The distortion that traps the electron costs 0.39 eV, so that its light would peak at 0.58 eV.", "At a charge of 0 the electron is loosely trapped. In our tests such ones came out up to 1.1 eV deeper than in HSE06, so that charge's energy and levels aren't settled. That charge may be the lowest in mid-gap, so the energy there isn't settled.", "These numbers aren't settled, and are only for information. The charges that came out stable are +1, 0 and −1. With the Fermi level at the valence-band top, the formation energy came out at 1.86 eV at a charge of 0. A localised carrier's energy is from an orbital of the distorted cell without it, and moves with its band edge from r²SCAN to HSE06. Counted from the valence-band top, the runs put the level (+1/0) at 0.97 eV and the level (0/−1) at 1.01 eV. In mid-gap the formation energy came out at 1.45 eV.", "The remaining notes are on the crystal's structure and ground state.", "At its size, the gap in r²SCAN is typically 20 to 40% too narrow, by our tests, and can be under half the real one."]}, "run_times": {"this_property": ["Our DFT code, r²SCAN single point (10 atoms, 72 k-points): 11 s on 4 vCPUs (Intel Xeon Platinum 8488C).", "Our DFT code, HSE06 single point with band energies (10 atoms, 98 k-points, bands at 3 k-points): 84 s on 16 vCPUs (AMD EPYC).", "Our DFT code, r²SCAN single point with band energies (10 atoms, 98 k-points, bands at 4 k-points): 9 s on 4 vCPUs (AMD EPYC).", "Our DFT code, r²SCAN DFPT Γ-point phonons, permittivity and Born charges with their ground state (10 atoms, 128 k-points, further k-points of its own for the field's response): 95 s on 16 vCPUs (Intel Xeon).", "pydefect, finite-size charge corrections, 24 runs: 2 to 5 s each on 4 vCPUs, summing to 66 s.", "Its runs, timed or not, include those on the perfect crystal, and any on an element, but not those behind its hull of competing phases."]}}